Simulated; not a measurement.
{"formula": "Ho", "space_group": "P6_3/mmc", "property": "the elastic constants, and the bulk, shear and Young's moduli", "method": {"name": "small strains, starting from the crystal as relaxed in optB86b-vdW", "program": "VASP 6.6.1", "run_in": "optB86b-vdW", "as_run": ["VASP strained the relaxed crystal, in optB86b-vdW."], "in_general": "The cell is strained slightly along each independent direction, its atoms are relaxed, and the elastic constants are read from the stresses, in the ground state's own method and magnetic order. The moduli are Hill's means for a dense polycrystal at 0 K. They say how a perfect crystal gives at first, and nothing of when it yields or breaks. Our DFT code, VASP or ABINIT gives the forces and stresses, and our own scripts fit the constants to them. Outside our DFT code they also relax the atoms, and they correct VASP's stress for its cutoff.", "caveats": ["Our PAW files hold the 4f electrons of Ho in the core, as those of a trivalent ion, so its 4f moments and levels are left out unless a method treats that shell by name."]}, "notes": ["VASP strained the relaxed crystal, in optB86b-vdW."], "structure": {"cell": {"a": 3.546, "c": 5.517}, "sites": [["Ho", "2c", "1/3", "2/3", 0.25]], "relaxed_in": "optB86b-vdW", "starting_structure": "a measured one from the Crystallography Open Database"}, "values": {"bulk_modulus_in_GPa": 44, "shear_modulus_in_GPa": 27, "Young's_modulus_in_GPa": 68}, "notes_on_the_results": {"notes": ["Elastic constants in GPa (atoms relaxed under strains of about 2%, x along a and y in the plane of a and b): C₁₁ = 76.4, C₁₂ = 22.0, C₁₃ = 27.9, C₃₃ = 91.5, C₄₄ = 27.2.", "A polycrystal, by Hill's mean: bulk modulus 44.1 GPa, shear modulus 27.4 GPa, Young's modulus 68.1 GPa, Poisson's ratio 0.24."]}, "run_times": {"this_calculation": ["The learned potential PET-OMat, finite-difference Hessian to precondition DFT's relaxation, 4 runs (2 atoms): 1 to 7 s each on 4 vCPUs (AMD EPYC), summing to 16 s.", "VASP, optB86b-vdW relaxation in a fixed cell for the elastic constants, 4 runs (2 atoms, 7,935 k-points): from 70 s (1 step) to 6.7 min (3 steps) on 16 vCPUs, summing to 16 min.", "Together these used 4.2 vCPU-hours."]}}